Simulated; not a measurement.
{"material": "amorphous Si₀.₇Y₀.₃O₁.₁₃N₀.₄₈ on GaN", "family": "amorphous insulators on GaN and silicon carbide", "design": {"channel": "GaN", "host": "Si", "guest": "Y", "share": 0.3, "nitrogen": 0.3}, "what": "one cell of amorphous Si₀.₇Y₀.₃O₁.₁₃N₀.₄₈", "formula": "Y13N21O50Si31", "method": "Quenched from the melt with the learned potential PET-MAD, which also gave the vibrations, and relaxed with its cell in r²SCAN (our DFT code). The gap with vibrations is from one snapshot, so its difference from the gap at rest is noisy. A gap is at Γ. It passes over one filled level for every 20 anions, and up to as many empty ones that are spread over fewer than ten atoms. The optical permittivity is from r²SCAN in VASP.", "check_against_measurements": {"summary": "Barriers for holes were compared with 18 photoemission values from three groups, mostly of simple oxides on GaN. A change of insulator within one group's values was 0.63 eV off, against 1.03 eV for predicting no change, but among the metal oxides alone it was hardly better than predicting no change. Barriers for electrons failed the same check (1.6 eV off, no better than no change), and oxynitrides, the interface's own dipole and the other properties are unchecked.", "properties": {"barrier for holes": {"bar": "missed, with an error in a change of 0.63 eV, where 0.5 was allowed and predicting no change gives 1.03", "least_change_taken_as_resolved": "0.65 eV"}}, "failed": {"barrier for electrons": "an error in a change of 1.63 eV, against a bar of 0.50 and 1.60 for predicting no change"}}, "known_limit": "Against 12 measured cases on GaN and SiC, ten of this method's conduction edges were within about 0.8 eV, as often high as low. MgO's was about 3 eV too low, and that of an oxide of Al and Ti 1.5 eV too high. So a change in the barrier for electrons between insulators was no better than predicting none.", "caveats": ["By our own rule, a cell is partly crystallised if its cations' strongest Bragg peak is over half a perfect crystal's. Glassy ones have 0.15 to 0.4 of it, and some lie between.", "The hybrid's gaps of these glasses can miss those of real films by about 2 eV either way. Silica's is 9.9 eV against a measured 8.9 (Afanas'ev and Stesmans, 2000), and MgO's barriers on GaN are 2.3 eV for holes and 0.1 for electrons, against a measured 1.2 and 2.8 (Supardan and colleagues, 2019)."], "quench_ps": 13.8, "partly_crystallised": false, "density_g_cm3": 3.35, "optical_permittivity_zz": 3.139, "gap_ev": {"r2scan": 4.042, "hse06": 4.948, "dielectric_dependent_pbe0": 6.293, "dielectric_dependent_pbe0_with_vibrations": 6.163}, "cations": {"Si": {"anions_around": 3.968, "median_bond_angstrom": 1.668}, "Y": {"anions_around": 6.615, "median_bond_angstrom": 2.37}}, "largest_force_left_ev_angstrom": 0.05, "structure_from_learned_potential": {"lattice_angstrom": [[11.582, 0.0, 0.0], [0.0, 11.582, 0.0], [0.0, 0.0, 11.582]], "sites_fractional": [["N", 0.4521, 0.9961, 0.222], ["O", 0.0206, 0.3957, 0.494], ["O", 0.8541, 0.8477, 0.4982], ["N", 0.1602, 0.315, 0.0359], ["Si", 0.3262, 0.0736, 0.5069], ["Si", 0.7299, 0.5225, 0.6679], ["Si", 0.917, 0.853, 0.6235], ["Si", 0.2593, 0.3273, 0.1469], ["N", 0.0617, 0.2051, 0.3714], ["O", 0.2986, 0.6012, 0.7853], ["O", 0.9331, 0.3712, 0.2583], ["Si", 0.7098, 0.3756, 0.8647], ["Y", 0.236, 0.4437, 0.4336], ["O", 0.4032, 0.0186, 0.9987], ["Si", 0.6221, 0.8223, 0.9526], ["Y", 0.6336, 0.9435, 0.6575], ["Si", 0.0881, 0.1858, 0.0187], ["O", 0.2974, 0.0965, 0.3708], ["O", 0.3668, 0.2161, 0.8978], ["Si", 0.8144, 0.9606, 0.8445], ["O", 0.8062, 0.8415, 0.26], ["Si", 0.0323, 0.0865, 0.2856], ["O", 0.3176, 0.4454, 0.0594], ["Si", 0.3273, 0.1414, 0.0042], ["O", 0.1945, 0.0848, 0.0013], ["N", 0.2117, 0.0444, 0.5937], ["Si", 0.4823, 0.2745, 0.4588], ["O", 0.7605, 0.0562, 0.5446], ["O", 0.4253, 0.3994, 0.4324], ["O", 0.583, 0.8958, 0.071], ["N", 0.5941, 0.1391, 0.1019], ["O", 0.5694, 0.0979, 0.6974], ["O", 0.5868, 0.2833, 0.5465], ["Si", 0.0756, 0.0804, 0.6012], ["O", 0.4251, 0.9716, 0.5201], ["O", 0.6123, 0.5677, 0.6102], ["N", 0.1818, 0.3731, 0.2581], ["O", 0.2204, 0.3914, 0.8313], ["O", 0.6874, 0.3663, 0.0067], ["Si", 0.2375, 0.6657, 0.9054], ["Si", 0.5126, 0.0175, 0.0923], ["Si", 0.7995, 0.3444, 0.31], ["O", 0.8146, 0.1823, 0.0127], ["Y", 0.0406, 0.3468, 0.7348], ["N", 0.3236, 0.6826, 0.0243], ["O", 0.4238, 0.4348, 0.7231], ["O", 0.4798, 0.561, 0.1804], ["N", 0.6819, 0.049, 0.3303], ["Si", 0.2909, 0.4671, 0.7314], ["O", 0.0903, 0.8146, 0.1243], ["Y", 0.7363, 0.2194, 0.642], ["Si", 0.6198, 0.1569, 0.2569], ["Y", 0.2511, 0.8716, 0.0269], ["O", 0.015, 0.8084, 0.3471], ["N", 0.7201, 0.4671, 0.3189], ["O", 0.8623, 0.6379, 0.3983], ["O", 0.7982, 0.412, 0.6235], ["O", 0.5217, 0.7678, 0.8793], ["Si", 0.2024, 0.4316, 0.9651], ["Si", 0.3905, 0.1211, 0.2674], ["O", 0.6578, 0.671, 0.2747], ["Y", 0.5081, 0.6188, 0.7714], ["O", 0.5015, 0.8008, 0.6462], ["Si", 0.9428, 0.6469, 0.7589], ["O", 0.0121, 0.9604, 0.6315], ["O", 0.8372, 0.605, 0.1624], ["N", 0.0357, 0.1743, 0.1601], ["O", 0.8415, 0.3256, 0.8381], ["Y", 0.6132, 0.8666, 0.2815], ["O", 0.6264, 0.2922, 0.7977], ["N", 0.0202, 0.2023, 0.8923], ["N", 0.293, 0.776, 0.5345], ["Si", 0.2509, 0.6981, 0.4188], ["Si", 0.9748, 0.2642, 0.4745], ["O", 0.6766, 0.9223, 0.867], ["O", 0.3838, 0.2004, 0.5427], ["Si", 0.877, 0.1891, 0.8865], ["O", 0.1275, 0.9845, 0.263], ["N", 0.8189, 0.0955, 0.7947], ["O", 0.7082, 0.7279, 0.0089], ["O", 0.008, 0.5259, 0.7282], ["Si", 0.408, 0.5706, 0.0608], ["Si", 0.43, 0.826, 0.5274], ["Y", 0.4605, 0.2378, 0.7351], ["Si", 0.8923, 0.8747, 0.3622], ["Si", 0.7834, 0.5986, 0.2942], ["Si", 0.705, 0.2358, 0.0772], ["N", 0.3366, 0.2012, 0.1457], ["N", 0.9984, 0.1987, 0.6062], ["N", 0.8306, 0.2456, 0.4278], ["Y", 0.9725, 0.5772, 0.5255], ["Si", 0.0538, 0.2965, 0.2519], ["O", 0.1401, 0.6152, 0.4483], ["N", 0.7224, 0.259, 0.219], ["Si", 0.1157, 0.8439, 0.2586], ["N", 0.4979, 0.2058, 0.3283], ["N", 0.005, 0.7429, 0.6608], ["O", 0.9264, 0.6729, 0.8909], ["O", 0.5097, 0.7789, 0.4202], ["N", 0.1965, 0.7973, 0.8637], ["Si", 0.7942, 0.0936, 0.4124], ["Y", 0.178, 0.8398, 0.6774], ["O", 0.8892, 0.9157, 0.9497], ["O", 0.2118, 0.4312, 0.625], ["O", 0.231, 0.7801, 0.3035], ["Y", 0.6572, 0.5589, 0.094], ["O", 0.5059, 0.5438, 0.9628], ["O", 0.3436, 0.5982, 0.3864], ["Y", 0.9021, 0.7578, 0.0526], ["Y", 0.5313, 0.5666, 0.383], ["O", 0.8189, 0.8794, 0.7201], ["O", 0.6944, 0.5066, 0.8134], ["O", 0.8211, 0.6304, 0.6788], ["O", 0.1479, 0.5585, 0.9493], ["N", 0.9191, 0.0227, 0.3602]]}, "structure_after_r2scan": {"lattice_angstrom": [[11.808, 0.01, 0.164], [0.01, 11.496, 0.33], [0.164, 0.33, 11.406]], "sites_fractional": [["N", 0.4533, 0.9953, 0.2294], ["O", 0.0191, 0.3948, 0.4916], ["O", 0.846, 0.8366, 0.4997], ["N", 0.1641, 0.3204, 0.0381], ["Si", 0.3217, 0.0741, 0.5127], ["Si", 0.7276, 0.5239, 0.6551], ["Si", 0.9109, 0.8522, 0.6216], ["Si", 0.2587, 0.3284, 0.1492], ["N", 0.0537, 0.1961, 0.3792], ["O", 0.3022, 0.6115, 0.7773], ["O", 0.9316, 0.3679, 0.2607], ["Si", 0.7092, 0.3738, 0.8594], ["Y", 0.2402, 0.4449, 0.4288], ["O", 0.4026, 0.0248, 0.0029], ["Si", 0.6338, 0.8293, 0.9567], ["Y", 0.622, 0.9277, 0.6873], ["Si", 0.0906, 0.1934, 0.0218], ["O", 0.2948, 0.0996, 0.3741], ["O", 0.3654, 0.2248, 0.8944], ["Si", 0.8287, 0.9659, 0.8442], ["O", 0.8085, 0.8374, 0.2567], ["Si", 0.0256, 0.0836, 0.2898], ["O", 0.319, 0.4511, 0.0596], ["Si", 0.3271, 0.1479, 0.0067], ["O", 0.1964, 0.0918, 0.0053], ["N", 0.2055, 0.044, 0.5989], ["Si", 0.4807, 0.2711, 0.4576], ["O", 0.7566, 0.046, 0.5569], ["O", 0.425, 0.3977, 0.4274], ["O", 0.5702, 0.8898, 0.0706], ["N", 0.5989, 0.1337, 0.1058], ["O", 0.5653, 0.0888, 0.7119], ["O", 0.5806, 0.2784, 0.5477], ["Si", 0.0718, 0.0821, 0.593], ["O", 0.4188, 0.9727, 0.5265], ["O", 0.614, 0.5753, 0.5958], ["N", 0.1791, 0.3692, 0.2619], ["O", 0.2254, 0.4023, 0.8319], ["O", 0.6867, 0.3643, 0.0046], ["Si", 0.2438, 0.6747, 0.8994], ["Si", 0.5104, 0.0171, 0.0947], ["Si", 0.7972, 0.3376, 0.3109], ["O", 0.8179, 0.1793, 0.0153], ["Y", 0.0561, 0.3457, 0.7291], ["N", 0.3314, 0.6894, 0.0137], ["O", 0.4267, 0.4445, 0.7164], ["O", 0.4807, 0.5628, 0.179], ["N", 0.6796, 0.0416, 0.3421], ["Si", 0.2963, 0.4772, 0.7264], ["O", 0.0867, 0.8167, 0.1231], ["Y", 0.736, 0.2135, 0.6427], ["Si", 0.6197, 0.1502, 0.2626], ["Y", 0.247, 0.8759, 0.0229], ["O", 0.0105, 0.8008, 0.3508], ["N", 0.716, 0.4587, 0.318], ["O", 0.8552, 0.6275, 0.3988], ["O", 0.7882, 0.4106, 0.6126], ["O", 0.5606, 0.7853, 0.8524], ["Si", 0.2063, 0.4408, 0.9654], ["Si", 0.3922, 0.1201, 0.2706], ["O", 0.6573, 0.667, 0.2781], ["Y", 0.5125, 0.6241, 0.766], ["O", 0.4895, 0.7918, 0.6459], ["Si", 0.9357, 0.6383, 0.7567], ["O", 0.006, 0.959, 0.607], ["O", 0.8351, 0.5992, 0.1623], ["N", 0.036, 0.1779, 0.1641], ["O", 0.8404, 0.3309, 0.8358], ["Y", 0.6179, 0.8637, 0.2826], ["O", 0.6293, 0.2864, 0.7994], ["N", 0.0231, 0.2153, 0.8964], ["N", 0.2882, 0.7792, 0.528], ["Si", 0.2534, 0.7004, 0.4152], ["Si", 0.9687, 0.2634, 0.4793], ["O", 0.6953, 0.9419, 0.8887], ["O", 0.3794, 0.1993, 0.5465], ["Si", 0.8829, 0.1961, 0.8871], ["O", 0.1204, 0.9829, 0.2669], ["N", 0.8357, 0.1033, 0.7939], ["O", 0.7109, 0.7304, 0.0183], ["O", 0.0029, 0.52, 0.7228], ["Si", 0.4123, 0.5756, 0.0585], ["Si", 0.4238, 0.8272, 0.5255], ["Y", 0.4674, 0.2402, 0.7319], ["Si", 0.8879, 0.8674, 0.3613], ["Si", 0.7791, 0.5914, 0.2956], ["Si", 0.7082, 0.2318, 0.078], ["N", 0.3379, 0.2037, 0.1471], ["N", 0.9971, 0.1992, 0.6143], ["N", 0.8278, 0.2382, 0.4337], ["Y", 0.9759, 0.58, 0.5193], ["Si", 0.0524, 0.2954, 0.2562], ["O", 0.144, 0.6146, 0.4432], ["N", 0.7236, 0.2531, 0.2208], ["Si", 0.11, 0.8425, 0.2583], ["N", 0.4977, 0.2019, 0.3297], ["N", 0.0005, 0.7432, 0.6628], ["O", 0.9147, 0.6549, 0.8913], ["O", 0.5059, 0.781, 0.4202], ["N", 0.1976, 0.8076, 0.8601], ["Si", 0.7905, 0.0843, 0.4206], ["Y", 0.1698, 0.8408, 0.6702], ["O", 0.9093, 0.9104, 0.9409], ["O", 0.2182, 0.4389, 0.6226], ["O", 0.2283, 0.7818, 0.2944], ["Y", 0.6571, 0.5536, 0.0977], ["O", 0.5109, 0.5519, 0.9596], ["O", 0.3476, 0.6022, 0.3874], ["Y", 0.907, 0.7492, 0.0492], ["Y", 0.5326, 0.5666, 0.3954], ["O", 0.819, 0.8814, 0.7253], ["O", 0.6864, 0.505, 0.802], ["O", 0.8208, 0.6275, 0.6709], ["O", 0.1529, 0.569, 0.9494], ["N", 0.9113, 0.0164, 0.36]]}, "run_times": ["r²SCAN and HSE06 on the channel's crystal in our DFT code (4 atoms): 11 s on 16 vCPUs (Intel Xeon).", "melt, quench and vibrations of the glass with PET-MAD, 6 runs (115 atoms): 2,592 to 3,062 s each on 4 vCPUs (AMD EPYC).", "r²SCAN relaxation of the glass in our DFT code, 6 runs (115 atoms): 196 to 542 s each on 16 vCPUs (Intel Xeon).", "levels of the glass in our DFT code, once with HSE06 and twice with dielectric-dependent PBE0, 6 runs (115 atoms): 278 to 469 s each on 16 vCPUs (Intel Xeon).", "melt and quench of the insulator on the channel with PET-MAD, 10 runs (298 atoms): 813 to 1,959 s each on 16 vCPUs (AMD EPYC, Intel Xeon).", "r²SCAN relaxation of the stack in our DFT code, 10 runs (388 atoms): 328 to 979 s each on 16 vCPUs (Intel Xeon)."]}